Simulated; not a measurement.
{"formula": "Ag5Ga3", "space_group": "P-4m2", "property": "plasma frequency and Fermi velocity", "method": {"name": "r²SCAN", "program": "The DFT code and BoltzTraP2 26.3.1", "known_error": "In our tests on 28 metals, its plasma frequencies missed the measured ones by 13% in the median and were mostly too high, most of all in the magnets Fe and FeSn, at 1.7 and 2.6 times the measured."}, "notes": ["BoltzTraP2 interpolated the bands from 918 irreducible k-points. The sums over the Fermi surface are at 300 K, without spin–orbit coupling. The plasma frequency is Drude's, unscreened. All electrons are taken to have one mean free path λ, which isn't calculated. Correlations that make electrons heavier are left out."], "structure": {"cell": {"a": 4.092, "c": 8.083}, "sites": [["Ag", "1a", 0, 0, 0], ["Ag", "1b", 0.5, 0.5, 0], ["Ag", "1c", 0.5, 0.5, 0.5], ["Ag", "2g", 0, 0.5, 0.2561], ["Ga", "1d", 0, 0, 0.5], ["Ga", "2g", 0, 0.5, 0.7528]], "relaxed_in": "r²SCAN", "starting_structure": "a calculated one, made by putting other elements into a structure from the Materials Project or the Crystallography Open Database and relaxing it with the learned potential PET-OMat"}, "values": {"plasma_frequency_eV": 6.26, "rms_fermi_velocity_1e5_m_per_s": 9.16, "resistivity_times_mean_free_path_1e-16_ohm_m2": 12.7, "lowest_plasma_frequency_eV": 4.63, "highest_plasma_frequency_eV": 6.94, "resistivity_times_mean_free_path_along_best_axis_1e-16_ohm_m2": 10.8, "resistivity_times_mean_free_path_along_worst_axis_1e-16_ohm_m2": 19.9}, "ground_state": {"method": "r²SCAN", "program": "dft", "energy_above_hull_meV_per_atom": 51, "magnetic_order": "none"}, "notes_on_the_results": {"notes": ["The plasma frequency is 6.94 eV in the ab plane and 4.63 along c, with a root mean square of 6.26. On their own k-mesh, these sums have 0.30 states per eV and atom at the Fermi level.", "The resistivity times λ is 10.8 × 10⁻¹⁶ Ω m² in the ab plane and 19.9 along c, with a harmonic mean of 12.7."]}, "run_times": {"this_property": ["r²SCAN single point with band energies, 2 runs (8 atoms, 384 k-points): 20 s (bands at 65 k-points) and 36 s (bands at 160 k-points) on 4 vCPUs (AMD EPYC).", "r²SCAN single point with band energies, 5 runs (8 atoms, 384 k-points): from 15 s (bands at 354 k-points) to 25 s (bands at 918 k-points) on 16 vCPUs (AMD EPYC), summing to 98 s.", "BoltzTraP2, band interpolation and Boltzmann transport, 4 runs (8 atoms, 7 bands): from 12 s (65 irreducible k-points) to 28 s (918 irreducible k-points) on 4 vCPUs (AMD EPYC), summing to 73 s.", "Together these used 35 vCPU-minutes."]}}